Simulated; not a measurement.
{"material": "CaAu₅ on GaN(000-1)", "family": "contacts to nitride semiconductors", "design": {"semiconductor": "GaN", "face": "(000-1)", "contact": "CaAu5"}, "name": "CaAu₅ on GaN(000-1)", "semiconductor": "GaN", "semiconductor_face": "(000-1)", "contact": "CaAu5", "contact_structure": "relaxed from COD 1510549", "contact_space_group": "F-43m", "spin": "none, so any magnetic order is left out", "terminating_element": null, "segregated_element": null, "method": "Periodic cells of alternating semiconductor and contact, each with two interfaces and its own orientation of the contact, which takes the strain. The learned potential PET-MAD chose each cell's endings and arrangement. Our DFT code then relaxed all but the semiconductor's middle in r²SCAN (PAW, 480 eV). A barrier joins r²SCAN's Fermi level to the bulk's HSE06 band edges through the electrostatic potential in that middle, with spin–orbit coupling in the valence edge. It is the named face's, and the interface energy is the mean of that face's and the opposite one's. The interface energy is against the bulk semiconductor and the strained contact, whose strain energy is the learned potential's, at the chemical potentials given, which are in the middle of any range that is left free, and against the pure element for any added atoms. That with no reservoir has each cell at the potentials that favour it least, of those that the two crystals allow. A relaxation has settled once its forces are under 0.12 eV/Å and the next step promises under 0.03 eV, or once they are under 0.35 eV/Å and two steps have gained under 0.03 eV.", "check_against_measurements": {"summary": "This method failed its comparison with measurements on such contacts. Against published electron barriers of 13 contacts on GaN and AlN, it was 1.16 eV off (root mean square), though studies of n-type and p-type layers differ by more than that among themselves. Within one study, the difference between two contacts was 1.00 eV off, which is worse than the 0.42 eV of predicting none. AlGaN₂, BN, most compounds and interface energies are unchecked. That comparison came before the search was made to favour stoichiometric faces, and a rerun of most of its cases was still worse than predicting none. The calculated gaps of GaN and AlN are 3.15 and 5.61 eV, against a measured 3.43 (Liu et al., MRS Proceedings) and 6.02 (Physical Review B 82, 075208, 2010). So these values are this method's, and aren't known to be a real contact's.", "properties": {}}, "notes": ["with one cell, the barrier is that of the arrangement found, and another search could give a different one", "on this polar face the barrier is rough, as the potential's slope in the semiconductor's middle is followed in a straight line to the face", "every interface is clean and at 0 K; the search lets the outer 3 to 4 Å of each crystal mix, which for a reactive metal can take up most or all of the contact, as that may be only 11 Å thick", "the search is short and can miss the lowest arrangement, and the barriers have no image lowering or band bending", "the k-mesh is shifted to leave out the zone's centre, so states at a band's very edge aren't sampled; a negative barrier means that the Fermi level lies in the band, and its size is rough", "VASP supplied the band edges' small steps from the k-mesh to the true extrema, and the spin–orbit shift", "in choosing the cells, any more or less N than a stoichiometric face has was priced at whichever end of the semiconductor's range of chemical potentials favours it least", "the search could add or remove outer atoms, so the element that meets the contact needn't be the one that usually ends this face"], "electron_barrier_eV": 0.74, "hole_barrier_eV": 2.42, "hse06_band_gap_eV": 3.15, "interface_energy_J_per_m2": 0.63, "interface_energy_with_no_reservoir_J_per_m2": 1.68, "values_are": "means over the cells", "cells_without_a_result": 0, "barrier_standard_error_eV": 0.27, "barrier_standard_error_is": "from the 0.27 eV by which such a contact's cells usually scatter", "chemical_potentials_against_the_elements_eV": {"Ga": -0.65, "N": -0.65, "Ca": -1.34, "Au": -0.27}, "cells": [{"contact_face": "(111)", "contact_strains_percent": [0.2, 0.2], "area_angstrom2": 26.4, "formula": "Au17Ca6Ga27N27", "electron_barrier_eV": 0.74, "hole_barrier_eV": 2.42, "interface_energy_J_per_m2": 0.63, "rough_electron_barrier_at_the_opposite_face_eV": 1.22, "k_mesh": [6, 6, 1], "largest_force_eV_per_angstrom": 0.084, "relaxation_settled": true, "thickest_mixed_layer_angstrom": 0.0, "contact_atoms": 23, "contact_atoms_over_3.6_angstrom_from_the_semiconductors": 18, "structure_from_the_learned_potential": {"lattice_angstrom": [[4.783, 2.761, 0.0], [-4.783, 2.761, 0.0], [3.356, -0.252, 41.998]], "species": ["Au", "Au", "Au", "Au", "Au", "Ca", "Ga", "Ga", "N", "N", "N", "Ga", "Ga", "Ga", "N", "N", "N", "Ga", "Ga", "Ga", "Ga", "N", "N", "N", "Ga", "Ga", "Ga", "N", "N", "N", "Ga", "Ga", "Ga", "N", "N", "N", "Ga", "Ga", "Ga", "N", "N", "N", "Ga", "Ga", "Ga", "N", "N", "N", "Ga", "Ga", "Ga", "N", "N", "N", "Ga", "Ga", "Ga", "N", "N", "N", "Ca", "Ca", "Au", "Au", "Au", "Ca", "Au", "Au", "Au", "Au", "Ca", "Au", "Au", "Au", "Au", "Au", "Ca"], "cartesian_positions_angstrom": [[2.241, 4.209, -15.745], [-0.195, 2.816, -15.846], [2.238, 1.428, -15.713], [-0.283, 0.073, -13.364], [-1.833, 2.821, -13.348], [1.244, 2.867, -13.269], [-1.612, 2.753, -10.897], [-0.007, 0.01, -10.865], [-0.025, 3.693, -10.105], [-1.554, 0.942, -10.051], [-3.196, 3.636, -10.06], [1.611, 2.754, -10.149], [-1.539, 0.949, -8.063], [-3.19, 3.615, -8.067], [1.593, 2.757, -7.562], [-1.59, 2.761, -7.443], [-4.782, 2.752, -7.441], [-0.05, 3.707, -8.084], [-1.591, 2.762, -5.475], [0.002, -0.004, -5.474], [1.595, 2.761, -5.523], [-3.187, 3.689, -4.891], [3.183, 3.676, -4.891], [0.008, 3.675, -4.887], [-3.188, 3.682, -2.917], [3.188, 3.682, -2.917], [0.0, 3.682, -2.917], [-1.594, 2.761, -2.277], [0.0, 0.0, -2.277], [1.594, 2.761, -2.277], [-1.594, 2.761, -0.32], [0.0, 0.0, -0.32], [1.594, 2.761, -0.32], [-3.188, 3.682, 0.32], [3.188, 3.682, 0.32], [0.0, 3.682, 0.32], [-3.188, 3.682, 2.277], [3.188, 3.682, 2.277], [0.0, 3.682, 2.277], [-1.594, 2.761, 2.917], [0.0, 0.0, 2.917], [1.594, 2.761, 2.917], [-1.594, 2.764, 4.864], [0.001, 0.003, 4.864], [1.595, 2.764, 4.864], [-3.189, 3.684, 5.512], [3.189, 3.685, 5.512], [0.001, 3.683, 5.512], [-1.593, 0.929, 7.453], [0.004, 3.682, 7.453], [-3.193, 3.684, 7.454], [-1.595, 2.774, 8.102], [-0.008, 5.521, 8.102], [1.602, 2.761, 8.102], [-1.608, 2.819, 10.033], [-0.037, 5.489, 10.034], [1.648, 2.755, 10.034], [-3.224, 3.654, 10.768], [-1.605, 0.973, 10.773], [0.047, 3.673, 10.775], [0.006, 1.844, 12.255], [-3.185, 1.85, 12.547], [-0.816, 3.219, 14.74], [3.964, 3.191, 14.733], [1.598, 1.828, 14.748], [-3.18, 1.845, 16.588], [-1.709, 4.585, 17.283], [0.128, 1.867, 17.275], [0.125, 5.271, 19.214], [-1.665, 2.49, 19.249], [1.614, 2.501, 20.008], [-0.781, 1.153, 21.703], [-0.753, 3.891, 21.698], [-3.134, 2.542, 21.68], [1.63, 2.549, 23.402], [0.104, 5.302, 23.958], [-1.537, 2.554, 24.472]]}, "structure_relaxed_in_r2scan": {"lattice_angstrom": [[4.783, 2.761, 0.0], [-4.783, 2.761, 0.0], [2.777, -0.237, 41.975]], "species": ["Au", "Au", "Au", "Au", "Au", "Ca", "Ga", "Ga", "N", "N", "N", "Ga", "Ga", "Ga", "N", "N", "N", "Ga", "Ga", "Ga", "Ga", "N", "N", "N", "Ga", "Ga", "Ga", "N", "N", "N", "Ga", "Ga", "Ga", "N", "N", "N", "Ga", "Ga", "Ga", "N", "N", "N", "Ga", "Ga", "Ga", "N", "N", "N", "Ga", "Ga", "Ga", "N", "N", "N", "Ga", "Ga", "Ga", "N", "N", "N", "Ca", "Ca", "Au", "Au", "Au", "Ca", "Au", "Au", "Au", "Au", "Ca", "Au", "Au", "Au", "Au", "Au", "Ca"], "cartesian_positions_angstrom": [[2.533, 4.136, -15.438], [-0.015, 2.784, -16.467], [2.524, 1.394, -15.405], [-1.261, -0.022, -13.022], [-3.03, 2.7, -12.991], [0.158, 2.772, -13.589], [-1.603, 2.779, -10.78], [0.085, 0.031, -10.803], [0.064, 3.684, -10.154], [-1.492, 0.963, -10.024], [-3.143, 3.724, -10.019], [1.743, 2.789, -10.692], [-1.539, 0.937, -8.088], [-3.153, 3.695, -8.086], [1.63, 2.783, -7.467], [-1.546, 2.781, -7.464], [-4.74, 2.754, -7.462], [0.041, 3.687, -8.151], [-1.568, 2.77, -5.512], [0.022, -0.002, -5.511], [1.612, 2.771, -5.514], [-3.169, 3.688, -4.873], [3.209, 3.687, -4.872], [0.02, 3.686, -4.862], [-3.188, 3.682, -2.917], [3.188, 3.682, -2.917], [0.0, 3.682, -2.917], [-1.594, 2.761, -2.277], [0.0, 0.0, -2.277], [1.594, 2.761, -2.277], [-1.594, 2.761, -0.32], [0.0, 0.0, -0.32], [1.594, 2.761, -0.32], [-3.188, 3.682, 0.32], [3.188, 3.682, 0.32], [0.0, 3.682, 0.32], [-3.188, 3.682, 2.277], [3.188, 3.682, 2.277], [0.0, 3.682, 2.277], [-1.594, 2.761, 2.917], [0.0, 0.0, 2.917], [1.594, 2.761, 2.917], [-1.59, 2.76, 4.868], [0.004, -0.002, 4.868], [1.599, 2.759, 4.868], [-3.186, 3.679, 5.509], [3.193, 3.682, 5.508], [0.006, 3.679, 5.508], [-1.585, 0.922, 7.46], [0.012, 3.675, 7.459], [-3.184, 3.676, 7.461], [-1.585, 2.766, 8.097], [0.0, 5.514, 8.096], [1.611, 2.754, 8.096], [-1.599, 2.806, 10.046], [-0.022, 5.476, 10.045], [1.66, 2.746, 10.044], [-3.213, 3.643, 10.759], [-1.59, 0.963, 10.763], [0.06, 3.66, 10.765], [0.023, 1.831, 12.261], [-3.168, 1.828, 12.626], [-0.864, 3.246, 14.684], [3.94, 3.22, 14.728], [1.563, 1.866, 14.788], [-3.195, 1.858, 16.54], [-1.685, 4.595, 17.242], [0.076, 1.85, 17.239], [0.115, 5.304, 19.202], [-1.671, 2.54, 19.229], [1.61, 2.532, 19.914], [-0.778, 1.156, 21.716], [-0.742, 3.921, 21.689], [-3.132, 2.572, 21.626], [1.562, 2.557, 22.991], [0.292, 5.284, 24.035], [-1.406, 2.547, 24.448]]}}], "notes_on_the_results": {"notes": ["the search could add or remove atoms at the chemical potentials given, as if from a reservoir, and the interface energy includes what that gained; had the two crystals been their only source, with pure elements left over, the same cells would give 1.68 J/m², or less if those elements reacted in turn"]}, "run_times": ["structure search with the learned potential PET-MAD (77 atoms): 514 s on 16 vCPUs (AMD EPYC).", "r²SCAN relaxation in our DFT code (77 atoms): 755 s on 16 vCPUs (AMD EPYC).", "r²SCAN single point in our DFT code (77 atoms): 403 s on 16 vCPUs (AMD EPYC)."]}